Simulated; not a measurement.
{"formula": "TaNb14Mo", "space_group": "P4/mmm", "property": "optical response and colour of a metal", "method": {"name": "r²SCAN", "program": "dft", "known_error": "In our tests on 21 metals, its reflectance near 633 nm missed the measured one by 4 percentage points in the median, but by 19 to 28 in copper, TiN and AuAl₂, and in an earlier test by 38 in VN."}, "notes": ["The spectrum is that of independent particles, without local fields or spin–orbit coupling. The free electrons' damping isn't calculated, but taken as 0.1 eV. The transitions between bands are smeared by 0.1 eV, and their lifetimes, which would smooth peaks and dips, are left out.", "A reflectance is a flat surface's at normal incidence, and the colour is that of its mirror reflection in daylight. They and ε are means over polarisations. The film is free-standing and has that mean ε, and the sunlight is AM1.5G. The sphere is far smaller than the wavelength, and a value for a range is a mean over photon energy.", "The lowest plasmon is taken as the first energy at which ε₁ rises through zero with an ε₂ under 2, or under 5 if that zero is sharp. The strongest peak of energy loss can lie far higher. Over 8 eV ε₁ often grazes zero, so the plasmon can be many eV wide, and another zero could have counted. Its energy hasn't been tested against measurement."], "structure": {"cell": {"a": 6.588, "c": 6.582}, "sites": [["Ta", "1a", 0, 0, 0], ["Nb", "1b", 0, 0, 0.5], ["Nb", "1d", 0.5, 0.5, 0.5], ["Nb", "2e", 0, 0.5, 0.5], ["Nb", "2f", 0, 0.5, 0], ["Nb", "8r", 0.253, 0.253, 0.2474], ["Mo", "1c", 0.5, 0.5, 0]], "relaxed_in": "r²SCAN", "starting_structure": "a calculated one from the Alexandria database"}, "values": {"unscreened_plasma_energy_of_free_electrons_eV": 7.79, "polarisation_of_plasmon_and_onset": "none, as they are those of the mean ε", "lowest_plasmon_eV": 10.54, "interband_onset_eV": null, "reflectance_percent": {"450 nm": 58, "550 nm": 55, "633 nm": 56, "650 nm": 56}, "permittivity_at_633_nm": {"ε1": -2.1, "ε2": 20}, "interband_ε2": {"0.5 eV": 29, "0.75 eV": 10, "1 eV": 9.0, "1.25 eV": 12, "1.5 eV": 15, "2 eV": 19, "3 eV": 19, "5 eV": 22}, "plasmonic_quality_−ε1/ε2_at_633_nm": 0.11, "colour_CIELAB": {"L*": 79, "a*": 2, "b*": -2, "C*": 3}, "sunlight_absorbed_by_an_opaque_piece_percent": 31, "daylight_through_a_10_nm_film_percent": 21, "width_of_hyperbolic_range_eV": 0.0, "absorption_of_a_small_sphere_in_water_um2_per_um3": {"400 to 700 nm": 12, "700 to 1350 nm": 4.7}, "mean_interband_ε2_from_800_to_2500_nm": 12}, "ground_state": {"method": "r²SCAN", "program": "dft", "energy_above_hull_meV_per_atom": 12, "magnetic_order": "none"}, "notes_on_the_results": {"notes": ["The mean ε₁ first rises through zero at 2.30 eV, but with an ε₂ of 21 that is too damped to count as a plasmon. The lowest zero that is sharp, or has little loss, is the plasmon at 10.54 eV.", "Up to 8 eV, the mean ε₂ of the transitions between bands has local peaks of 23 at 2.6 eV and 25 at 4.8 eV. It is already over 1 at 0.3 eV, the lowest energy that is looked at, so no onset is given. A clear window, in which it stays under 1 just above the plasmon, is looked for only where the plasmon lies under 5 eV.", "Between 0.5 and 5 eV, a small sphere of it in water absorbs with its most prominent peak at 3.72 eV, where its cross-section for each volume is 26 μm² per μm³ and ε is −0.11 + 14i for the polarisation that absorbs most. The sphere's plasmon needs ε₁ near −3.5 and a small ε₂."]}, "run_times": {"this_property": ["r²SCAN single point with independent-particle optics (16 atoms, 200 k-points, 100-point k-mesh for the optics, 276 bands, k·p interpolation between the k-points): 3.6 min on 4 vCPUs (AMD EPYC)."]}}